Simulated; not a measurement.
{"formula": "NaFe3V3O12", "space_group": "P1", "property": "band gap and magnetic moments under pressure", "method": {"name": "r²SCAN+U (U = 2.5 eV on Fe and 1 eV on V), from cells of slightly less and more volume with the shape and atoms relaxed, at 0 K", "program": "dft", "known_error": "In our tests of r²SCAN on nine mostly stiff crystals without moments, the gap's dE/d ln V was on average 1.0 eV from the measured one and its dE/dP 7 meV per GPa, though a soft crystal's error per GPa can be many times that, and those tests say nothing of a magnet's slopes."}, "notes": ["The remaining notes are on the crystal's structure and ground state.", "In our tests on oxides, the gap in r²SCAN with a U missed measured ones by 0.5 eV on average, and was about as often too wide as too narrow.", "r²SCAN+U can choose the wrong magnetic order, or give one to a crystal that really has none."], "caution": "Some of these results are doubtful; see the notes after them.", "structure": {"cell": {"a": 6.787, "b": 8.186, "c": 9.853, "alpha": 105.84, "beta": 104.81, "gamma": 101.88}, "sites": [["Na", "1a", -0.0124, -0.0035, -0.0015], ["Na", "1a", 0.4568, 0.9573, 0.9029], ["Fe", "1a", 0.1317, 0.5301, 0.8389], ["Fe", "1a", 0.2375, 0.2064, 0.6532], ["Fe", "1a", 0.4727, 0.2663, 0.4294], ["Fe", "1a", 0.5611, 0.6828, 0.4669], ["Fe", "1a", 0.7846, 0.743, 0.2422], ["Fe", "1a", 0.8919, 0.421, 0.0504], ["V", "1a", 0.1131, 0.7642, 0.5738], ["V", "1a", 0.2806, 0.8103, 0.1868], ["V", "1a", 0.3968, 0.3813, 0.115], ["V", "1a", 0.622, 0.5612, 0.7785], ["V", "1a", 0.7436, 0.1423, 0.7115], ["V", "1a", 0.9211, 0.1941, 0.3201], ["O", "1a", 0.0291, 0.6882, 0.1844], ["O", "1a", 0.0955, 0.6525, 0.6919], ["O", "1a", 0.1695, 0.2409, 0.4613], ["O", "1a", 0.1816, 0.4471, 0.0316], ["O", "1a", 0.2164, 0.9897, 0.685], ["O", "1a", 0.2571, 0.7883, 0.0089], ["O", "1a", 0.2806, 0.71, 0.4872], ["O", "1a", 0.3185, 0.0265, 0.2768], ["O", "1a", 0.3368, 0.1696, 0.0267], ["O", "1a", 0.3884, 0.4436, 0.7965], ["O", "1a", 0.4273, 0.4109, 0.3005], ["O", "1a", 0.5027, 0.7491, 0.2685], ["O", "1a", 0.5227, 0.1979, 0.6128], ["O", "1a", 0.5915, 0.5204, 0.5896], ["O", "1a", 0.6455, 0.4919, 0.1041], ["O", "1a", 0.6659, 0.7727, 0.8659], ["O", "1a", 0.7042, 0.9301, 0.6309], ["O", "1a", 0.7414, 0.2443, 0.4002], ["O", "1a", 0.7582, 0.1739, 0.8957], ["O", "1a", 0.839, 0.971, 0.2165], ["O", "1a", 0.8324, 0.4977, 0.8695], ["O", "1a", 0.8653, 0.7263, 0.4353], ["O", "1a", 0.9477, 0.3033, 0.2003], ["O", "1a", 0.9877, 0.2522, 0.7038]], "relaxed_in": "r²SCAN+U (U = 2.5 eV on Fe and 1 eV on V)", "starting_structure": "a measured one from the Crystallography Open Database"}, "values": {"gap_slope_with_pressure_meV_per_GPa": null, "gap_slope_with_log_volume_eV": null, "least_direct_gap_slope_with_log_volume_eV": null, "log_moment_slope_with_log_volume": null, "hydrostatic_bulk_modulus_GPa": null}, "ground_state": {"method": "r²SCAN+U", "program": "dft", "energy_above_hull_meV_per_atom": 13, "band_gap_eV": 0.62, "magnetic_order": "ferrimagnetic", "kind_of_order_is_decided_in_this_method": false}, "notes_on_the_results": {"notes": ["Under pressure the structure rearranges, with atoms moving by up to 0.14 Å, so the numbers that follow may be far off, and don't count as results. With 2% less and more volume (steps of 0.02 in ln V), and the shape and atoms relaxed, in the same magnetic order, the pressure changes by +1.73 and −1.78 GPa, which is a bulk modulus of 87.7 GPa. Each 1% of volume changes a by 0.15%, b by 0.36% and c by 0.47%, and the angles too. The r²SCAN+U gap changes by +2 meV when squeezed and by +11 meV when stretched. Those make no single slope. The squeezed side alone gives a dE/d ln V of −0.08 eV and the stretched side 0.55, and neither counts as a result. The least direct gap changes by −7 meV when squeezed and by +18 meV when stretched. Those make no single slope. The squeezed side alone gives a dE/d ln V of 0.34 eV and the stretched side 0.90, and neither counts as a result. The integral of the spin density's size, which is 0.71 μB per atom, changes by −0.08% when squeezed and by +0.09% when stretched, so d ln m/d ln V is 0.04.", "The remaining notes are on the crystal's structure and ground state.", "Started from a learned potential's guess instead, DFT relaxes the crystal into another form, with space group P1 and 12.67 Å³ per atom, which is 9 meV per atom lower, and which the energy above the hull doesn't count."]}, "run_times": {"this_property": ["r²SCAN+U relaxation in a fixed cell, 11 runs (38 atoms, 96 k-points, spin-polarised): from 7.0 min (4 steps) to 23 min (9 steps) on 16 vCPUs, summing to 2.5 h.", "r²SCAN+U single point with band energies, 3 runs (38 atoms, 96 k-points, bands at 80 k-points, spin-polarised): 3.1 to 4.5 min each on 16 vCPUs (AMD EPYC), summing to 12 min.", "Together these used 43 vCPU-hours."]}}